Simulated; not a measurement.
{"formula": "Cu2P2O7", "space_group": "C2/c", "property": "band gap and magnetic moments under pressure", "method": {"name": "r²SCAN, from cells of slightly less and more volume with the shape and atoms relaxed, at 0 K", "program": "dft", "known_error": "In our tests of r²SCAN on nine mostly stiff crystals without moments, the gap's dE/d ln V was on average 1.0 eV from the measured one and its dE/dP 7 meV per GPa, though a soft crystal's error per GPa can be many times that, and those tests say nothing of a magnet's slopes."}, "notes": ["The remaining notes are on the crystal's structure and ground state.", "r²SCAN can choose the wrong magnetic order, or give one to a crystal that really has none."], "caution": "The crystal's structure or ground state is in some doubt; see the notes after the results.", "structure": {"cell": {"a": 7.034, "b": 8.111, "c": 9.225, "beta": 110.72}, "sites": [["Cu", "8f", 0.0244, 0.1867, 0.4915], ["P", "8f", 0.1925, 0.4887, 0.7067], ["O", "4e", 0, 0.5599, 0.25], ["O", "8f", 0.1277, 0.0009, 0.137], ["O", "8f", 0.164, 0.3509, 0.121], ["O", "8f", 0.2229, 0.3432, 0.6134]], "relaxed_in": "r²SCAN", "starting_structure": "a measured one from the Crystallography Open Database"}, "values": {"gap_slope_with_pressure_meV_per_GPa": -37.0, "gap_slope_with_log_volume_eV": 2.54, "least_direct_gap_slope_with_log_volume_eV": 2.9, "log_moment_slope_with_log_volume": 0.03, "hydrostatic_bulk_modulus_GPa": 68.7}, "ground_state": {"method": "r²SCAN", "program": "dft", "energy_above_hull_meV_per_atom": 0, "band_gap_eV": 1.61, "magnetic_order": "antiferromagnetic"}, "notes_on_the_results": {"notes": ["With 2% less and more volume (steps of 0.02 in ln V), and the shape and atoms relaxed, in the same magnetic order, the pressure changes by +1.43 and −1.32 GPa, which is a bulk modulus of 68.7 GPa. Each 1% of volume changes a by 0.66%, b by 0.09% and c by 0.47%, and the angles too.", "The r²SCAN gap changes by −55 meV when squeezed and by +47 meV when stretched, so dE/d ln V is 2.54 eV and dE/dP is −37.0 meV per GPa.", "The least direct gap changes by −60 meV when squeezed and by +56 meV when stretched, so its dE/d ln V is 2.90 eV and its dE/dP is −42.1 meV per GPa.", "The integral of the spin density's size, which is 0.18 μB per atom, changes by −0.08% when squeezed and by +0.03% when stretched, so d ln m/d ln V is 0.03.", "The remaining notes are on the crystal's structure and ground state.", "Without a U, the gap in r²SCAN of a compound with moments on an open d shell can be several times too narrow."]}, "run_times": {"this_property": ["r²SCAN relaxation in a fixed cell, 7 runs (44 atoms, 80 k-points, spin-polarised): from 63 s (5 steps) to 1.7 min (7 steps) on 16 vCPUs (AMD EPYC), summing to 10 min.", "r²SCAN single point with band energies, 3 runs (44 atoms, 80 k-points, spin-polarised): from 57 s (bands at 59 k-points) to 1.8 min (bands at 50 k-points) on 16 vCPUs, summing to 4.0 min.", "Together these used 3.7 vCPU-hours."]}}